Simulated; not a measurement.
{"formula": "Ca4SnS5", "space_group": "I4/mmm", "property": "Mössbauer parameters", "of": {"nucleus": "119Sn"}, "method": {"name": "r²SCAN", "program": "dft", "known_error": "In our tests its isomer shifts missed 27 measured ones by 0.12 mm/s on average, and its splittings were typically a quarter off, and too large for tin(II)."}, "notes": ["The parameters are for atoms at rest. Velocities are for the γ ray of 23.87 keV. The splitting has the sign of eQVzz, for the excited level's tabulated quadrupole moment Q of −132 mb (Stone, IAEA, INDC(NDS)-0833, 2021).", "The isomer shift is against CaSnO₃ or SnO₂, from the density at the nucleus by a straight line that is fitted to the measured shifts of 27 sites. How well it ranks similar crystals hasn't been tested.", "Spin–orbit coupling is left out, which can move the gradients at and beside Sn. In our tests it moved some heavy elements' by next to nothing, and Bi's in Bi₂Se₃ by over half."], "values": {"sites": {"Sn": {"isomer_shift_mm_per_s": 3.91, "quadrupole_splitting_mm_per_s": -0.5, "Vzz_1e21_V_per_m2": 5.98, "asymmetry": 0, "Vzz_axis": "along c (towards a neighbouring S)"}}}, "structure": {"cell": {"a": 4.046, "c": 28.675}, "sites": [["Ca", "4e", 0, 0, 0.2008], ["Ca", "4e", 0, 0, 0.3995], ["Sn", "2a", 0, 0, 0], ["S", "2b", 0, 0, 0.5], ["S", "4e", 0, 0, 0.1016], ["S", "4e", 0, 0, 0.2998]], "relaxed_in": "r²SCAN", "starting_structure": "a calculated one, made by putting other elements into a structure from the Materials Project or the Crystallography Open Database and relaxing it with the learned potential PET-OMat"}, "ground_state": {"method": "r²SCAN", "program": "dft", "energy_above_hull_meV_per_atom": 28, "magnetic_order": "none"}, "notes_on_the_results": {"notes": ["By Löwdin's projections, Sn's valence shell holds 1.88 s and 1.66 p electrons, of which the p orbital along the axis of Vzz holds 0.52 electrons, and the two across it 0.57 each on average. These counts move charge from anions to cations, so they compare only between sites with like neighbours, and to about 0.03 electron. In our tests an imbalance of under 0.2 electron followed the gradient poorly. In a few test crystals an s electron was worth about +3.6 mm/s of shift, and a p electron −0.4.", "The remaining notes are on the crystal's structure and ground state.", "At its size, the gap in r²SCAN is typically 20 to 40% too narrow, by our tests, and can be under half the real one."]}, "run_times": {"this_property": ["r²SCAN single point with electric field gradients (10 atoms, 243 k-points): 7 s on 4 vCPUs (AMD EPYC).", "r²SCAN single point (10 atoms, 243 k-points): 11 s on 4 vCPUs (AMD EPYC).", "Together these used 72 vCPU-seconds."]}}